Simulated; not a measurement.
{"step": "AlI* → Al* + I*", "face": "Al₃Sc(111)", "about": "Part of a network of reactions for the thermal atomic layer deposition of Al3Sc on itself. The slab was cut from the crystal at rev-vdW-DF2's lattice (a = 4.094 Å), and is 7.3 Å thick, with its lowest 50% of atoms held and Al and Sc outermost. In rev-vdW-DF2 it had the lowest surface energy of 9 endings of 5 low-index faces that aren't polar, each in its smallest cell, at chemical potentials midway between those of the film's equilibria with its two neighbouring solids. In rev-vdW-DF2's tests of this slab with Cl, CO and an adatom, a finer k-mesh than the energies' moved an energy of adsorption by up to 0.03 eV (2.3%), a wider cell (where the site was the same) by 0.04 eV (2.8%), and more held layers by 0.11 eV (7.6%), where the percentages are of those energies' mean size.", "method": "Plane-wave PAW DFT in our DFT code. rev-vdW-DF2 made the structures and vibrations, from starts that learned potentials proposed, and r²SCAN+rVV10, optB88-vdW and RPBE are single points on those structures. optB88-vdW is close kin to rev-vdW-DF2, so their agreement shows little, and RPBE has no dispersion, so it binds large fragments too weakly. A star marks what is adsorbed. Each fragment is alone in its cell on a clean face, where a film that grows is crowded and rough. Energies are electronic, with no zero-point energy unless they say so. The slab is Al48Sc16, with its lowest 32 atoms held, in a cell of 1.16 nm² by 22.5 Å, with a dipole correction. Its k-mesh is 2×2 shifted for structures and 3×3 shifted for energies, which are extrapolated from a Gaussian smearing of 0.2 eV. Each energy had a search for lower electronic states. rev-vdW-DF2's also tested for a magnet, and the other methods have spin only where it found one. Wavenumbers are with the slab held still, so by the reduced mass the stretch of a bond to one of its atoms is too low, by up to about half where that atom is much the lighter. Reactants and products are each at their lowest found, and apart, from runs that aren't among those timed here. Free molecules and solids were relaxed in rev-vdW-DF2 too, in cells and meshes of their own, and each method has one cutoff for them and the slab. Atoms count as bonded within 1.22 times the sum of their covalent radii plus 0.1 Å, and hollows of different stacking aren't told apart.", "search": "The learned potential PET-MAD began 18 scans and 40 guesses with the bonds half made, and refined the lowest, which it also tried at 24 other places. Another learned potential climbed from 32 copies of the lowest tops. DFT tried 3 of the lowest paths, and a lower one may exist. Moves between sites and conformers are taken to be faster than the step. One calculator jumped between all these structures, which is the likely cause of any warning on its trajectory's energy.", "known_errors": ["Against 15 barriers of small molecules on Ru, Rh, Ir and NiAl, derived from measurements (three are those of functionals that match molecular beams, one of them RPBE), the mean absolute error was 0.41 eV (46% of the mean size) in rev-vdW-DF2, 0.50 (55%) in r²SCAN+rVV10, 0.35 (39%) in optB88-vdW and 0.16 (18%) in RPBE. On average rev-vdW-DF2 put the 7 from the gas 0.56 eV (77%) too low, the 5 splittings on the surface 0.29 eV (31%) too low and the 3 recombinations 0.28 eV (22%) too high. In rev-vdW-DF2, 29 differences between them of over 0.2 eV (0.87 on average) were 58% off, and 86% had the right sign. So rev-vdW-DF2 missed our pass mark (0.2 eV and 25%, with differences under 50% off and 85% right in sign). RPBE met it. Trends between faces are barely tested. No measured case had a halogen, a precursor or a large ligand, or was on Mo or a silicide.", "In all 26 whole reactions that were checked against tabulated enthalpies (of metal halides, carbonyls and RuO₄), all four methods put the way from the gaseous precursor to the film too far uphill, by a mean 1.6 to 1.9 eV a molecule (47% to 57% of the mean size). Their spread doesn't show this error, and how it's shared among the steps is unknown.", "A random 162 steps were searched again on PET-MAD alone, about three times as hard and from another seed. In rev-vdW-DF2 its top was over 0.1 eV lower (about 14% of a typical barrier) in 24, and that much higher in 11. Only 10 of the lower ones were converged saddles that lead to the products, and those were at most 0.5 eV lower.", "As a test of the program alone, VASP made r²SCAN+rVV10 single points on the same structures for 1099 steps of smaller fragments without spin. Its barriers differed from our DFT code's by a mean 0.004 eV (0.6% of their mean size), and by at most 0.03."], "outcome": "The top is a saddle that was converged on DFT's forces, with a negative curvature along its mode. DFT relaxations from its two sides gave the structures before and after it. Those could stop at 0.05 eV/Å, so either may be a shelf and no true minimum.", "top_above_the_reactants_eV": {"rev-vdW-DF2": 0.03, "r²SCAN+rVV10": 0.21, "optB88-vdW": 0.02, "RPBE": 0.33, "range": "0.31 eV, 210% of their mean size (0.19 eV without RPBE)"}, "top_above_the_free_molecule_eV": {"rev-vdW-DF2": -2.09, "r²SCAN+rVV10": -2.43, "optB88-vdW": -2.06, "RPBE": -1.53, "range": "0.90 eV, 44% of their mean size (0.37 eV without RPBE)", "signs": "agree"}, "reaction_energy_eV": {"rev-vdW-DF2": -0.26, "r²SCAN+rVV10": -0.19, "optB88-vdW": -0.24, "RPBE": 0.08, "range": "0.34 eV, 177% of their mean size (0.07 eV without RPBE)", "signs": "differ, but only by RPBE's"}, "rates": {"about": "By transition-state theory, at kT/h over the highest in free energy of the top and the two sides, with no tunnelling, diffusion or count of equivalent paths. Where two fragments meet, a constant is per site, and is to be multiplied by both coverages. The adsorbate's atoms vibrate harmonically on a rigid slab, with imaginary modes and those under 50 cm⁻¹ raised to that, which understates the entropy of what is loosely bound.", "°C": [200, 300, 400], "forward": {"rev-vdW-DF2_zero_point_change_to_the_top_eV": -0.02, "rev-vdW-DF2_prefactor_over_the_top_at_300_°C_per_s": "2.5e+12", "log10_rate_constant_per_s": {"rev-vdW-DF2": [12.3, 12.3, 12.3], "r²SCAN+rVV10": [10.3, 10.7, 11.0], "optB88-vdW": [12.4, 12.4, 12.4], "RPBE": [9.0, 9.6, 10.0], "range": [3.4, 2.8, 2.4], "range_without_RPBE": [2.1, 1.7, 1.4]}}, "backward": {"rev-vdW-DF2_zero_point_change_to_the_top_eV": -0.01, "rev-vdW-DF2_prefactor_over_the_top_at_300_°C_per_s": "2.3e+12", "log10_rate_constant_per_s": {"rev-vdW-DF2": [9.4, 9.9, 10.3], "r²SCAN+rVV10": [8.2, 9.0, 9.5], "optB88-vdW": [9.7, 10.1, 10.5], "RPBE": [9.7, 10.2, 10.5], "range": [1.5, 1.2, 1.0], "range_without_RPBE": [1.5, 1.1, 1.0]}}, "from_the_gas": {"about": "Of an ideal gas that is trapped at every collision, and then either leaves or takes this step, on 15 sites a nm².", "collisions_per_site_and_s_at_10_Pa": [6500.0, 5900.0, 5500.0], "log10_chance_per_collision": {"rev-vdW-DF2": [0.0, 0.0, 0.0], "r²SCAN+rVV10": [0.0, 0.0, 0.0], "optB88-vdW": [0.0, 0.0, 0.0], "RPBE": [0.0, 0.0, 0.0], "range": [0.0, 0.0, 0.0], "range_without_RPBE": [0.0, 0.0, 0.0]}}}, "in_rev-vdW-DF2": {"apart": {"AlI*": "Al to 3 Al", "Al*": "Al to 3 Al", "I*": "I to 2 Al and 1 Sc"}, "along_the_path": {"before": {"eV_against_the_top_on_the_structures_mesh": -0.04, "parting_Al1–I2_Å": 2.79, "bonded": "Al to 3 Al and 1 Sc; I to 1 Sc"}, "top": {"eV_against_the_top_on_the_structures_mesh": 0.0, "parting_Al1–I2_Å": 3.23, "bonded": "Al to 3 Al; I to 1 Sc"}, "after": {"eV_against_the_top_on_the_structures_mesh": -0.25, "parting_Al1–I2_Å": 4.56, "bonded": "Al to 3 Al; I to 2 Al and 1 Sc"}}, "at_the_top": {"bonds_to_the_slab_Å": {"Al1–Al(s)": [2.61, 2.61, 2.75], "I2–Sc(s)": [2.84]}, "own_bonds_Å": {"Al1–I2": 3.23}, "bader_charge_e": -0.41, "bader_charges_e": {"Al1": 0.18, "I2": -0.59}, "work_function_eV": {"clean": 4.43, "with_it": 4.66}, "d_band_centre_of_the_bonded_atoms_when_clean_eV": 1.95, "largest_move_of_a_slab_atom_Å": 0.27, "wavenumbers_cm-1": "32i 19 90 118 176 208", "structure_Å": "Al1 0.00 0.00 1.77; I2 -2.85 -1.09 2.82; Al(s) 0.26 -1.75 -0.14; Al(s) -1.34 1.06 -0.21; Al(s) 1.81 1.00 -0.04; Sc(s) -2.62 -1.54 0.03"}}, "notes": ["No barrier was sought between the gas and its adsorbed state."], "run_times": ["a search for a fragment's poses with the learned potential PET-MAD (66 atoms): 116 s on 16 vCPUs (AMD EPYC).", "a search for a step's saddles with the learned potential PET-MAD (66 atoms): 424 s on 16 vCPUs (AMD EPYC).", "rev-vdW-DF2 search for a saddle and its ends in our DFT code, with the learned potential PET-MAD choosing the steps, 2 runs (66 atoms): 158 to 423 s each on 16 vCPUs (AMD EPYC).", "rev-vdW-DF2 relaxation of a slab in our DFT code (64 atoms): 17 s on 16 vCPUs (AMD EPYC).", "rev-vdW-DF2 single point on a slab in our DFT code, with a search for lower electronic states, 3 runs (64 to 66 atoms): 12 to 303 s each on 16 vCPUs (AMD EPYC, Intel Xeon).", "r²SCAN+rVV10 single point on a slab in our DFT code, with a search for lower electronic states, 2 runs (64 to 66 atoms): 69 to 153 s each on 16 vCPUs (AMD EPYC).", "optB88-vdW single point on a slab in our DFT code, with a search for lower electronic states, 2 runs (64 to 66 atoms): 29 to 31 s each on 16 vCPUs (AMD EPYC).", "RPBE single point on a slab in our DFT code, with a search for lower electronic states, 2 runs (64 to 66 atoms): 20 to 25 s each on 16 vCPUs (AMD EPYC).", "searches for saddles and their ends with a learned potential, and not DFT (66 atoms): 11 s on one shared H100.", "rev-vdW-DF2 force constants of an adsorbate by finite differences in our DFT code (66 atoms): 90 s on 16 vCPUs (AMD EPYC)."]}